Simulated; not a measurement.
{"formula": "Ti2Rh5Sn", "space_group": "Pbam", "property": "orbital make-up of the electronic states", "method": {"name": "r²SCAN, with Löwdin's projections of the states", "program": "our DFT code", "known_error": "In our tests on 61 crystals, our DFT code and VASP agreed within 0.05 eV on a centre and 1 point on a share nine times in ten, but another choice of orbitals often changes a share by 10 to 60% of itself, and typically moves a centre by 0.1 eV, or by 0.3 for an early metal's d and 0.7 for a metal's p."}, "notes": ["Our DFT code projects the states on free atoms' orbitals, made orthogonal by Löwdin's method, and our own script averages over energy, so counts and shares are approximate.", "A shell's centre is the mean energy of the middle 80% of its filled states, over all its element's atoms, and its marks are the means around their 10% and 90% points. Its count includes its share of the bonds, so a formally empty shell has one too.", "Energies are from the Fermi level, and states are counted down to −12 eV, or −17 for Ti 3d, Sn 5s and Sn 5p. A shell may have gaps between its marks, so its centre is a mean and needn't be a level. Weight in a distant band can pull a mark far out, and the centre too.", "Densities of states are of both spins, and are converged to about 5%, except beside narrow peaks and in dips. Those at the Fermi level are averaged over about 0.1 eV, so beside a steep edge they take in its tail.", "The rest of the states lies in shells that aren't named, such as most elements' outer s, or in no orbital, as between the atoms. Most metals' empty p shells aren't projected on, so their neighbours' counts and shares take in part of that weight.", "These states are calculated without spin–orbit coupling, which would split Sn 5p."], "structure": {"cell": {"a": 5.464, "b": 10.813, "c": 3.997}, "sites": [["Ti", "4g", 0.183, 0.1427, 0], ["Rh", "2b", 0, 0, 0.5], ["Rh", "4g", 0.2179, 0.3796, 0], ["Rh", "4h", 0.0507, 0.7489, 0.5], ["Sn", "2d", 0, 0.5, 0.5]], "relaxed_in": "r²SCAN", "starting_structure": "a calculated one from the Alexandria database"}, "values": {"filled_shells": {"Ti 3d": {"electrons_per_atom": 2.7, "centre_eV": -2.67, "lower_mark_eV": -4.9, "upper_mark_eV": -0.8}, "Rh 4d": {"electrons_per_atom": 8.3, "centre_eV": -2.85, "lower_mark_eV": -4.8, "upper_mark_eV": -1.0}, "Sn 5s": {"electrons_per_atom": 1.3, "centre_eV": -8.75, "lower_mark_eV": -9.7, "upper_mark_eV": -3.9}, "Sn 5p": {"electrons_per_atom": 2.8, "centre_eV": -4.02, "lower_mark_eV": -5.9, "upper_mark_eV": -1.1}}, "states_at_the_fermi_level_per_eV_per_atom": 0.38, "mean_states_per_eV_per_atom_in_ranges_from_the_fermi_level": {"−1.5 to 0 eV": 0.92, "−0.3 to 0 eV": 0.49, "0 to 0.3 eV": 0.32, "0 to 1.5 eV": 0.84}, "shares_at_the_fermi_level_percent": {"Rh 4d": 76, "Ti 3d": 13, "Sn 5p": 4, "the rest": 7}, "states_at_the_fermi_level_per_eV_per_atom_of_its_element": {"Ti 3d": 0.2, "Rh 4d": 0.46, "Sn 5s": 0.015, "Sn 5p": 0.11}}, "ground_state": {"method": "r²SCAN", "program": "our DFT code", "energy_above_hull_meV_per_atom": 0, "magnetic_order": "none"}, "notes_on_the_results": {"notes": ["Within 1.5 eV of the Fermi level the density of states, per eV and atom and averaged over about 0.1 eV, is highest (1.92) at +1.30 eV. Within 1.5 eV of the Fermi level it is lowest (0.12) at +0.50 eV."]}, "run_times": {"this_property": ["Our DFT code, r²SCAN single point with density of states (16 atoms, 252 k-points, 1,224-point k-mesh for the density of states): 76 s on 16 vCPUs (Intel Xeon)."]}}